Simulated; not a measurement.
{"formula": "TaSi2", "space_group": "P6_222", "property": "surface energy and work function", "of": {"face": "(1 0 -1 1)", "termination": "half a plane of Si, with Si at 0.67 Å beneath it as cut"}, "method": {"name": "r²SCAN on a slab", "program": "dft", "known_error": "In our r²SCAN tests, work functions were 0.2 eV too low on average and up to 0.7 (37 faces of 16 crystals), and five elements' mean surface energies within 21% of measurement; compounds' are untested."}, "notes": ["The surface stress is rough: in our test on one face of a metal, it went from 0.8 to 1.9 N/m with the mesh and the thickness.", "The cut leaves half of one plane on each side, and a face that ends in a whole plane can have very different values.", "The cut breaks 27.0 Si–Si (2.55 to 2.83 Å), 27.0 Ta–Si (2.60 to 2.83 Å) and 5.4 Ta–Ta (3.24 Å) bonds per nm², for the two new faces together.", "The slab is bare and stoichiometric. A learned potential (PET-OMat) chose its cut and starting positions, from which r²SCAN relaxed it. A reconstruction may have been missed, and no other thickness was tried.", "The values leave out spin–orbit coupling."], "structure": {"cell": {"a": 4.78, "c": 6.555}, "sites": [["Ta", "3c", 0.5, 0, 0], ["Si", "6i", 0.1583, 0.3166, 0]], "relaxed_in": "r²SCAN", "starting_structure": "a calculated one from the Materials Project", "slab": {"atoms": 27, "thickness_A": 10.5, "surface_cell": {"a": 4.78, "b": 8.11, "gamma": 72.9}}}, "values": {"surface_energy_J_per_m2": 1.99, "work_function_eV": 4.66, "tensile_surface_stress_averaged_over_directions_N_per_m": 2.5, "outer_atoms_move_out_from_slab_middle_A": {"Si": -0.17}}, "measured": ["Measured on TaSi2 (P6222): work function 4.71 eV (298 K).", "Measured on TaSi2 (P6422): work function 4.75 eV."], "ground_state": {"method": "r²SCAN", "program": "dft", "energy_above_hull_meV_per_atom": 0, "magnetic_order": "none"}, "notes_on_the_results": {"notes": ["Relaxing forms new Si–Si bonds of 2.53 Å in place of severed ones.", "Another cut of this face gives 2.18 J/m², as the mean of its two sides."]}, "run_times": {"this_property": ["The learned potential PET-OMat, screening and relaxations of candidate slabs, 4 runs (at most 112 atoms): from 34 s (1 face) to 2.2 min (14 faces) on 16 vCPUs, summing to 4.3 min.", "r²SCAN relaxation in a fixed cell, 5 runs (cell with vacuum): from 49 s (18 atoms, 64 k-points, 8 steps) to 7.8 min (54 atoms, 24 k-points, 7 steps) on 16 vCPUs, summing to 18 min.", "r²SCAN single point, 6 runs: from 28 s (18 atoms, 144 k-points, cell with vacuum) to 2.2 min (54 atoms, 60 k-points, cell with vacuum) on 16 vCPUs (AMD EPYC), summing to 6.2 min.", "r²SCAN single point, 3 runs (9 atoms): from 30 s (1,440 k-points) to 2.9 min (1,596 k-points) on 4 vCPUs (Intel Xeon), summing to 5.3 min.", "Together these used 7.9 vCPU-hours.", "These runs were for 5 cuts of its faces together."]}}